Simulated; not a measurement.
{"fragment": "SiH3I", "formula": "SiH3I", "face": "NiSi(010)", "about": "Part of a network of reactions for the thermal atomic layer deposition of NiSi on itself. The slab was cut from the crystal at rev-vdW-DF2's lattice (a = 5.156, b = 3.364, c = 5.600 Å), and is 6.7 Å thick, with its lowest 40% of atoms held and Ni and Si outermost. In rev-vdW-DF2 its surface energy is 16% above that of the lowest face that was tried, (111), at chemical potentials midway between those of the film's equilibria with its two neighbouring solids. In rev-vdW-DF2's tests of this slab with Cl, CO and an adatom, a finer k-mesh than the energies' moved an energy of adsorption by up to 0.01 eV (0.9%), a wider cell (where the site was the same) by 0.05 eV (3.9%), and more held layers by 0.03 eV (2.3%), where the percentages are of those energies' mean size. Large adsorbates in the wide cell also shift the top atoms sideways, by up to 0.5 Å, which those tests don't cover. ", "method": "Plane-wave PAW DFT. rev-vdW-DF2 made the structures and vibrations, from starts that learned potentials proposed, and r²SCAN+rVV10, optB88-vdW and RPBE are single points on those structures. optB88-vdW is close kin to rev-vdW-DF2, so their agreement shows little, and RPBE has no dispersion, so it binds large fragments too weakly. A star marks what is adsorbed. Each fragment is alone in its cell on a clean face, where a film that grows is crowded and rough. Energies are electronic, with no zero-point energy unless they say so. The slab is Ni40Si40, with its lowest 32 atoms held, in a cell of 1.16 nm² by 22.5 Å, with a dipole correction. Its k-mesh is 2×2 shifted for structures and 3×3 shifted for energies, which are extrapolated from a Gaussian smearing of 0.2 eV. Each energy had a search for lower electronic states. rev-vdW-DF2's also tested for a magnet, and the other methods have spin only where it found one. Free molecules and solids were relaxed in rev-vdW-DF2 too, in cells and meshes of their own, and each method has one cutoff for them and the slab. Atoms count as bonded within 1.22 times the sum of their covalent radii plus 0.1 Å, and hollows of different stacking aren't told apart. Wavenumbers are with the slab held still, so by the reduced mass the stretch of a bond to one of its atoms is too low, by up to about half where that atom is much the lighter.", "search": "The learned potential PET-MAD relaxed 40 starts, which were made by bringing the free molecule down onto the face, and as that could put its centre on the slab, 24 more that were docked. It then tried 16 changes to the lowest. Another learned potential relaxed 96 more starts. DFT relaxed 5 of the proposed structures.", "known_errors": ["Against 9 binding energies of H, O and small molecules on Ru, Rh and Ir, derived from measurements, the mean absolute error was 0.33 eV (29% of the mean size) in rev-vdW-DF2, 0.49 (43%) in r²SCAN+rVV10, 0.33 (29%) in optB88-vdW and 0.29 (25%) in RPBE. In rev-vdW-DF2, all of them were too strong. RPBE's error is mostly that of NH₃ and two alkanes, which it binds too weakly or not at all. In rev-vdW-DF2, 7 differences between them of over 0.2 eV (0.61 on average) were 25% off, and 100% had the right sign. So rev-vdW-DF2 missed our pass mark (0.2 eV and 25%, with differences under 50% off and 85% right in sign). Trends between faces are barely tested. No measured case had a halogen, a precursor or a large ligand, or was on Mo or a compound.", "A random 75 early fragments were searched again, about three times as hard and from another seed. In rev-vdW-DF2 that found a state over 0.1 eV lower (3% of a mean formation energy) in 6 of them, by at most 0.8 eV. The larger ones among them had had about 50 to 65 starts on PET-MAD, where later ones have 112."], "first_starts_that_became_something_else_on_PET-MAD": {"SiH3* + I*": 12, "SiH2I* + H*": 1}, "adsorption_energy_eV": {"reaction": "SiH3I(g) → SiH3I*", "rev-vdW-DF2": -1.17, "r²SCAN+rVV10": -1.37, "optB88-vdW": -1.03, "RPBE": -0.24, "range": "1.13 eV, 119% of their mean size (0.34 eV without RPBE)", "signs": "agree"}, "formation_energy_eV": {"reaction": "SiH4(g) + HI(g) → SiH3I* + H2(g)", "rev-vdW-DF2": -1.82, "r²SCAN+rVV10": -2.06, "optB88-vdW": -1.7, "RPBE": -0.86, "range": "1.20 eV, 75% of their mean size (0.36 eV without RPBE)", "signs": "agree"}, "desorption": {"about": "Whole, by detailed balance with an ideal gas, assuming that every collision sticks with no barrier, on 15 sites a nm². It may react sooner. The adsorbate's atoms vibrate harmonically on a rigid slab, with imaginary modes and those under 50 cm⁻¹ raised to that, which understates the entropy of what is loosely bound.", "°C": [200, 300, 400], "rev-vdW-DF2_zero_point_change_on_adsorbing_eV": -0.02, "free_energy_of_adsorption_at_10_Pa_eV": {"rev-vdW-DF2": [0.08, 0.34, 0.59], "r²SCAN+rVV10": [-0.12, 0.14, 0.39], "optB88-vdW": [0.21, 0.47, 0.73]}, "log10_rate_constant_per_s": {"rev-vdW-DF2": [4.6, 6.7, 8.2], "r²SCAN+rVV10": [2.5, 5.0, 6.7], "optB88-vdW": [6.1, 7.9, 9.2], "range": [3.6, 2.9, 2.5]}, "unbound_at_this_structure_or_too_weakly_bound_for_a_rate_in": ["RPBE"]}, "in_rev-vdW-DF2": {"bonded": "Si to 2 Ni; H to 1 Ni (×2); I to 1 Si", "bonds_to_the_slab_Å": {"Si1–Ni(s)": [2.24, 2.32], "H3–Ni(s)": [1.6], "H4–Ni(s)": [1.63], "I5–Si(s)": [2.99]}, "own_bonds_Å": {"Si1–H2": 1.49, "Si1–H3": 1.73, "Si1–H4": 1.66, "Si1–I5": 2.6}, "bader_charge_e": -0.06, "bader_charges_e": {"Si1": 1.86, "H2": -0.62, "H3": -0.41, "H4": -0.49, "I5": -0.4}, "work_function_eV": {"clean": 5.01, "with_it": 4.73}, "d_band_centre_of_the_bonded_atoms_when_clean_eV": -1.77, "largest_move_of_a_slab_atom_Å": 0.26, "wavenumbers_cm-1": "30 39 74 192 234 299 418 513 633 671 967 1197 1468 1532 2159", "poses_and_their_eV_above_it_on_the_structures_mesh": [["Si to 2 Ni; H to 1 Ni (×2); I to 1 Si", 0.0], ["Si to 2 Ni and 1 Si; H to 1 Ni (×2); I to 1 Si", 0.11]], "structure_Å": "Si1 0.00 0.00 1.94; H2 0.74 -0.27 3.20; H3 0.81 1.48 1.55; H4 -0.68 -1.49 1.69; I5 -2.20 1.15 2.72; Ni(s) -0.15 -1.47 0.15; Ni(s) 0.50 1.06 0.03; Si(s) -1.66 1.99 -0.10"}, "doubts": ["Some of these results are doubtful; see the notes after them."], "notes_on_the_results": {"doubts": ["In DFT 2 of its 5 starts didn't stay whole, and the lowest of those became SiH2* + H* + I*, so this minimum may be a high and short-lived one, whose energy is no guide to how strongly the face binds it."]}, "run_times": ["a search for a fragment's poses with the learned potential PET-MAD (85 atoms): 302 s on 16 vCPUs (AMD EPYC).", "relaxations with a learned potential, and not DFT (85 atoms): 13 s on one shared H100.", "rev-vdW-DF2 relaxation of a slab, 6 runs (80 to 85 atoms): 40 to 234 s each on 16 vCPUs (AMD EPYC, Intel Xeon).", "rev-vdW-DF2 single point on a slab, with a search for lower electronic states, 3 runs (80 to 85 atoms): 25 to 529 s each on 16 vCPUs (AMD EPYC, Intel Xeon).", "r²SCAN+rVV10 single point on a slab, with a search for lower electronic states, 2 runs (80 to 85 atoms): 209 to 243 s each on 16 vCPUs (Intel Xeon).", "optB88-vdW single point on a slab, with a search for lower electronic states, 2 runs (80 to 85 atoms): 48 to 72 s each on 16 vCPUs (AMD EPYC, Intel Xeon).", "RPBE single point on a slab, with a search for lower electronic states, 2 runs (80 to 85 atoms): 28 to 45 s each on 16 vCPUs (AMD EPYC, Intel Xeon).", "rev-vdW-DF2 force constants of an adsorbate by finite differences in the DFT code (85 atoms): 495 s on 16 vCPUs (AMD EPYC)."]}